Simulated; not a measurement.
{"formula": "Sn4GeTe5", "space_group": "R-3m", "property": "spin–orbit splittings at the band edges", "method": {"name": "r²SCAN with spin–orbit coupling", "program": "dft", "known_error": "In our tests on 11 semiconductors with no atom heavier than tellurium, r²SCAN's split-off energies were typically 5% under the measured ones (in Carrier and Wei, arXiv:cond-mat/0403409), while its gaps are usually too narrow, and its spin splittings have had only one test against measurement (Sakano et al., arXiv:1205.3005)."}, "notes": ["The bands, and so the gap, were made self-consistent with spin–orbit coupling, with no atom moved.", "The crystal has an inversion, which with time reversal keeps every level twofold, so no band's spins are split.", "Coordinates of k are in the reciprocal axes of the conventional cell.", "The remaining notes are on the crystal's structure and ground state.", "The ground state's two gaps alone don't show whether spin–orbit coupling has inverted the bands."], "caution": "The crystal's structure or ground state is in some doubt; see the notes after the results.", "structure": {"cell": {"a": 4.417, "c": 54.267}, "sites": [["Sn", "6c", 0, 0, 0.2009], ["Sn", "6c", 0, 0, 0.3974], ["Ge", "3a", 0, 0, 0], ["Te", "3b", 0, 0, 0.5], ["Te", "6c", 0, 0, 0.0983], ["Te", "6c", 0, 0, 0.3034]], "relaxed_in": "r²SCAN+rVV10", "starting_structure": "a calculated one from the Alexandria database"}, "values": {"r²SCAN_gap_without_the_coupling_eV": 0.08, "r²SCAN_gap_with_the_coupling_eV": 0.09, "valence_top_at": "zone-boundary point k = (0, 0, 1.5)", "conduction_bottom_at": "near k = (0.48, 0, 0.61)", "valence_spin_splitting_meV": 0, "valence_spin_splitting_coefficient_α_eV_Å": 0, "conduction_spin_splitting_meV": 0, "conduction_spin_splitting_coefficient_α_eV_Å": 0}, "ground_state": {"method": "r²SCAN+rVV10", "program": "dft", "energy_above_hull_meV_per_atom": 14, "magnetic_order": "none"}, "notes_on_the_results": {"notes": ["Without the coupling, the conduction edge at the zone-boundary point k = (0.5, 0, 0.5) has three levels within 88 meV. With it, the second pair of levels there lies 267 meV higher than the first, and the third 350 meV higher. The closest fit to one threefold level has a split-off energy of 301 meV. That doesn't count as a value, since the coupling may have carried them past the other edge.", "Without the coupling, the valence edge isn't a threefold level that lies clear of the other bands, so it gets no split-off energy.", "The remaining notes are on the crystal's structure and ground state.", "In r²SCAN+rVV10, a gap as narrow as this crystal's is often half the real one, or less."]}, "run_times": {"this_property": ["r²SCAN single point, 2 runs (10 atoms): 6 s (25 k-points) and 9 s (169 k-points) on 4 vCPUs (AMD EPYC).", "r²SCAN single point with band energies, 4 runs (10 atoms, 100 k-points): from 9 s (bands at 9 k-points) to 22 s (bands at 57 k-points) on 4 vCPUs (AMD EPYC), summing to 60 s.", "r²SCAN+SOC single point with band energies (10 atoms, 64 k-points, with a search for the band edges over many further k-points): 38 s on 16 vCPUs (AMD EPYC).", "Together these used 15 vCPU-minutes."]}}